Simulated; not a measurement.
{"formula": "Y2Cr3O12", "space_group": "Fddd", "property": "spin–orbit splittings at the band edges", "method": {"name": "r²SCAN with spin–orbit coupling", "program": "dft", "known_error": "In our tests on 11 semiconductors with no atom heavier than tellurium, r²SCAN's split-off energies were typically 5% under the measured ones (in Carrier and Wei, arXiv:cond-mat/0403409), while its gaps are usually too narrow, and its spin splittings have had only one test against measurement (Sakano et al., arXiv:1205.3005)."}, "notes": ["The bands, and so the gap, were made self-consistent with spin–orbit coupling, with no atom moved.", "The crystal has an inversion, which with time reversal keeps every level twofold, so no band's spins are split.", "The remaining notes are on the crystal's structure and ground state.", "The gap in r²SCAN is typically 20 to 30% too narrow, by our tests."], "caution": "The crystal's structure or ground state is in some doubt; see the notes after the results.", "structure": {"origin_choice": 2, "cell": {"a": 6.214, "b": 10.085, "c": 30.185}, "sites": [["Y", "16g", 0.125, 0.125, 0.2949], ["Cr", "8a", 0.125, 0.125, 0.125], ["Cr", "16g", 0.125, 0.125, 0.4607], ["O", "32h", 0.0246, 0.2808, 0.3434], ["O", "32h", 0.0349, 0.2867, 0.6807], ["O", "32h", 0.0451, 0.2837, 0.0092]], "relaxed_in": "r²SCAN", "starting_structure": "a calculated one from the Materials Project"}, "values": {"r²SCAN_gap_without_the_coupling_eV": 2.29, "r²SCAN_gap_with_the_coupling_eV": 2.29, "valence_top_at": "Γ", "conduction_bottom_at": "Γ", "valence_spin_splitting_meV": 0, "valence_spin_splitting_coefficient_α_eV_Å": 0, "conduction_spin_splitting_meV": 0, "conduction_spin_splitting_coefficient_α_eV_Å": 0}, "ground_state": {"method": "r²SCAN", "program": "dft", "energy_above_hull_meV_per_atom": 13, "magnetic_order": "none"}, "notes_on_the_results": {"notes": ["Without the coupling, neither edge is a threefold level that lies clear of the other bands, so no split-off energy is given.", "The remaining notes are on the crystal's structure and ground state.", "The crystal lies 13 meV per atom above another structure of this formula, one built by analogy with a form of Y₂Mo₃O₁₂, in space group Pba2."]}, "run_times": {"this_property": ["r²SCAN+SOC single point with band energies (34 atoms, 24 k-points, with a search for the band edges over many further k-points): 39 s on 16 vCPUs (AMD EPYC)."]}}